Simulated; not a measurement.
{"formula": "CuNiMnO4", "space_group": "Imma", "property": "a calculation that gave no result", "of": {"calculation": "magnetocrystalline anisotropy", "settings": {"functional": "r2SCAN", "self-consistent": false}}, "method": {"name": "magnetocrystalline anisotropy, for the crystal as relaxed in r²SCAN+U (U = 3 eV on Cu, 2.4 eV on Ni and 1.7 eV on Mn)", "program": "dft"}, "notes": ["The remaining notes are on the crystal's structure and ground state.", "A non-collinear magnetic order, of which none was calculated, may be lower.", "In our tests on ten oxides and oxychlorides of divalent Cu, the gap in r²SCAN with a U missed measured ones by 0.4 eV on average, and was from 1.0 too narrow to 0.4 too wide.", "r²SCAN+U can choose the wrong magnetic order, or give one to a crystal that really has none.", "Where Cu is beyond divalent, the gap and the moments can be false: r²SCAN with a U gave both to LaCuO₃, whose films are paramagnetic metals (Wang et al., arXiv:2504.07369, 2025)."], "caution": "The crystal's structure or ground state is in some doubt; see the notes after the results.", "structure": {"cell": {"a": 5.828, "b": 5.712, "c": 8.551}, "sites": [["Cu", "4e", 0, 0.25, 0.6435], ["Ni", "4c", 0.25, 0.25, 0.25], ["Mn", "4a", 0, 0, 0], ["O", "8h", 0, 0.0091, 0.2213], ["O", "8i", 0.2207, 0.25, 0.0069]], "relaxed_in": "r²SCAN+U (U = 3 eV on Cu, 2.4 eV on Ni and 1.7 eV on Mn)", "starting_structure": "a calculated one, made by putting other elements into a structure from the Materials Project or the Crystallography Open Database and relaxing it with the learned potential PET-OMat"}, "ground_state": {"method": "r²SCAN+U", "program": "dft", "energy_above_hull_meV_per_atom": 50, "magnetic_order": "antiferromagnetic", "kind_of_order_is_decided_in_this_method": false}, "notes_on_the_results": {"notes": ["The anisotropy is not settled, since the spins' response to spin–orbit coupling comes out unstable. An unstable response may be the method's fault, or the calculated collinear order may be no minimum.", "The remaining notes are on the crystal's structure and ground state.", "The magnetic order is undecided, since the lowest states are too close to rank with confidence.", "The gap depends on the order: in r²SCAN+U and on the same k-points, another state, with a net moment of 4.0 μB per formula unit, has a gap that is 0.69 eV narrower.", "In its magnetic order, a distortion shifts atoms by up to 0.04 Å, which is averaged out in the structure that is given."]}, "run_times": {"this_calculation": ["r²SCAN single point with force-theorem magnetic anisotropy, stopped by an error, 3 runs (28 atoms, 64 k-points, spin-polarised): 2.5 to 4.7 min each on 16 vCPUs (AMD EPYC), summing to 10 min."]}}